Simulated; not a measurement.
{"formula": "Ga2GeSb", "space_group": "I-42d", "property": "plasma frequency and Fermi velocity", "method": {"name": "r²SCAN+rVV10", "program": "The DFT code and BoltzTraP2 26.3.1", "known_error": "In our tests on 28 metals, its plasma frequencies missed the measured ones by 13% in the median and were mostly too high, most of all in the magnets Fe and FeSn, at 1.7 and 2.6 times the measured."}, "notes": ["BoltzTraP2 interpolated the bands from 278 irreducible k-points. The sums over the Fermi surface are at 300 K, without spin–orbit coupling. The plasma frequency is Drude's, unscreened. All electrons are taken to have one mean free path λ, which isn't calculated. Correlations that make electrons heavier are left out."], "structure": {"cell": {"a": 5.89, "c": 11.739}, "sites": [["Ga", "8d", 0.2208, 0.25, 0.125], ["Ge", "4a", 0, 0, 0], ["Sb", "4b", 0, 0, 0.5]], "relaxed_in": "r²SCAN+rVV10", "starting_structure": "a calculated one from the Alexandria database"}, "values": {"plasma_frequency_eV": 5.04, "rms_fermi_velocity_1e5_m_per_s": 7.18, "resistivity_times_mean_free_path_1e-16_ohm_m2": 15.7, "lowest_plasma_frequency_eV": 4.98, "highest_plasma_frequency_eV": 5.16, "resistivity_times_mean_free_path_along_best_axis_1e-16_ohm_m2": 15.0, "resistivity_times_mean_free_path_along_worst_axis_1e-16_ohm_m2": 16.1}, "ground_state": {"method": "r²SCAN+rVV10", "program": "dft", "energy_above_hull_meV_per_atom": 92, "magnetic_order": "none"}, "notes_on_the_results": {"notes": ["The plasma frequency is 4.98 eV in the ab plane and 5.16 along c, with a root mean square of 5.04. On their own k-mesh, these sums have 0.48 states per eV and atom at the Fermi level.", "The resistivity times λ is 16.1 × 10⁻¹⁶ Ω m² in the ab plane and 15.0 along c, with a harmonic mean of 15.7."]}, "run_times": {"this_property": ["r²SCAN+rVV10 single point with band energies (8 atoms, 245 k-points, bands at 46 k-points): 19 s on 4 vCPUs (AMD EPYC).", "r²SCAN+rVV10 single point with band energies, 4 runs (8 atoms, 245 k-points): from 10 s (bands at 105 k-points) to 20 s (bands at 320 k-points) on 16 vCPUs (AMD EPYC), summing to 66 s.", "BoltzTraP2, band interpolation and Boltzmann transport, 3 runs (8 atoms, 6 bands): from 11 s (105 irreducible k-points) to 14 s (278 irreducible k-points) on 4 vCPUs (Intel Xeon), summing to 37 s.", "Together these used 21 vCPU-minutes."]}}